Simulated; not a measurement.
{"fragment": "cyclo[C(CH2CH3)(SiCl2)CHCHCHCH]", "formula": "SiC7H9Cl2", "face": "CoSi₂(110)", "about": "Part of a network of reactions for the thermal atomic layer deposition of CoSi2 on itself. The slab was cut from the crystal at rev-vdW-DF2's lattice (a = 5.349 Å), and is 7.6 Å thick, with its lowest 60% of atoms held and Co and Si outermost. In rev-vdW-DF2 its surface energy is 16% above that of the lowest face that was tried, (111), at chemical potentials midway between those of the film's equilibria with its two neighbouring solids. In rev-vdW-DF2's tests of this slab with Cl, CO and an adatom, a finer k-mesh than the energies' moved an energy of adsorption by up to 0.03 eV (1.8%), a wider cell (where the site was the same) by 0.02 eV (1.3%), and more held layers by 0.03 eV (1.8%), where the percentages are of those energies' mean size.", "method": "Plane-wave PAW DFT. rev-vdW-DF2 made the structures and vibrations, from starts that learned potentials proposed, and r²SCAN+rVV10, optB88-vdW and RPBE are single points on those structures. optB88-vdW is close kin to rev-vdW-DF2, so their agreement shows little, and RPBE has no dispersion, so it binds large fragments too weakly. A star marks what is adsorbed. Each fragment is alone in its cell on a clean face, where a film that grows is crowded and rough. Energies are electronic, with no zero-point energy unless they say so. The slab is Co40Si80, with its lowest 72 atoms held, in a cell of 1.62 nm² by 27.5 Å, with a dipole correction. Its k-mesh is 2×2 shifted for structures and 2×2 shifted for energies, which are extrapolated from a Gaussian smearing of 0.2 eV. Each energy had a search for lower electronic states. rev-vdW-DF2's also tested for a magnet, and the other methods have spin only where it found one. Free molecules and solids were relaxed in rev-vdW-DF2 too, in cells and meshes of their own, and each method has one cutoff for them and the slab. Atoms count as bonded within 1.22 times the sum of their covalent radii plus 0.1 Å, and hollows of different stacking aren't told apart. Wavenumbers are with the slab held still, so by the reduced mass the stretch of a bond to one of its atoms is too low, by up to about half where that atom is much the lighter.", "search": "The learned potential PET-MAD relaxed 112 starts, which were made by docking it at random sites. It then tried 96 changes to the lowest. Another learned potential relaxed 144 more starts. DFT relaxed 4 of the proposed structures.", "known_errors": ["Against 9 binding energies of H, O and small molecules on Ru, Rh and Ir, derived from measurements, the mean absolute error was 0.33 eV (29% of the mean size) in rev-vdW-DF2, 0.49 (43%) in r²SCAN+rVV10, 0.33 (29%) in optB88-vdW and 0.29 (25%) in RPBE. In rev-vdW-DF2, all of them were too strong. RPBE's error is mostly that of NH₃ and two alkanes, which it binds too weakly or not at all. In rev-vdW-DF2, 7 differences between them of over 0.2 eV (0.61 on average) were 25% off, and 100% had the right sign. So rev-vdW-DF2 missed our pass mark (0.2 eV and 25%, with differences under 50% off and 85% right in sign). Trends between faces are barely tested. No measured case had a halogen, a precursor or a large ligand, or was on Mo or a compound.", "A random 75 early fragments were searched again, about three times as hard and from another seed. In rev-vdW-DF2 that found a state over 0.1 eV lower (3% of a mean formation energy) in 6 of them, by at most 0.8 eV. The larger ones among them had had about 50 to 65 starts on PET-MAD, where later ones have 112."], "first_starts_that_became_something_else_on_PET-MAD": {"cyclo[C(CH2CH3)(SiCl)CHCHCHCH]* + Cl*": 8, "cyclo[C(CH2CH3)CH(SiCl2)CHCHCH]*": 5, "(EtCp)* + SiCl2*": 3, "[CH3][CH2][C]12[CH][CH][CH][CH]1[Si]2([Cl])[Cl]*": 2, "others": 5}, "formation_energy_eV": {"reaction": "7 CH4(g) + SiH4(g) + 2 HCl(g) → cyclo[C(CH2CH3)(SiCl2)CHCHCHCH]* + 12.5 H2(g)", "rev-vdW-DF2": 3.57, "r²SCAN+rVV10": 4.09, "optB88-vdW": 3.62, "RPBE": 6.79, "range": "3.22 eV, 71% of their mean size (0.52 eV without RPBE)", "signs": "agree"}, "in_rev-vdW-DF2": {"bonded": "Si to 1 Co; C to 1 Si; C to 1 Co (×3)", "bonds_to_the_slab_Å": {"Si9–Co(s)": [2.22], "C12–Si(s)": [1.97], "C14–Co(s)": [2.17], "C16–Co(s)": [2.0], "C18–Co(s)": [2.27]}, "own_bonds_Å": {"C1–C5": 1.53, "C5–C8": 1.56, "C8–Si9": 1.92, "Si9–Cl10": 2.11, "Si9–Cl11": 2.13, "C8–C12": 1.56, "C12–C14": 1.51, "C14–C16": 1.42, "C8–C18": 1.53, "C16–C18": 1.44}, "bader_charge_e": -0.72, "bader_charges_e": {"C1": 0.03, "C5": 0.05, "C8": -0.58, "Si9": 2.02, "Cl10": -0.75, "Cl11": -0.75, "C12": -0.55, "C14": -0.14, "C16": -0.11, "C18": -0.16}, "work_function_eV": {"clean": 5.1, "with_it": 4.82}, "d_band_centre_of_the_bonded_atoms_when_clean_eV": -1.15, "largest_move_of_a_slab_atom_Å": 0.25, "poses_and_their_eV_above_it_on_the_structures_mesh": [["Si to 1 Co; C to 1 Si; C to 1 Co (×3)", 0.0], ["Si to 1 Co; C to 1 Co (×3); C to 1 Si", 0.05], ["Si to 1 Co and 2 Si; Cl to 1 Co; C to 1 Si (×4)", 0.14]], "structure_Å": "C1 0.00 0.00 5.13; H2 0.36 -0.02 6.17; H3 -0.21 1.05 4.88; H4 -0.95 -0.55 5.09; C5 1.06 -0.62 4.22; H6 2.02 -0.10 4.39; H7 1.21 -1.67 4.50; C8 0.78 -0.57 2.69; Si9 -0.72 -1.62 2.11; Cl10 -0.75 -3.32 3.36; Cl11 -2.43 -0.53 2.74; C12 2.10 -1.02 1.97; H13 2.61 -1.85 2.48; C14 2.88 0.27 1.90; H15 3.97 0.28 1.97; C16 2.05 1.38 2.21; H17 2.38 2.37 2.52; C18 0.70 0.88 2.22; H19 -0.14 1.52 2.49; Co(s) -0.53 -2.01 -0.07; Si(s) 1.68 -1.36 0.08; Co(s) 1.78 1.14 0.24"}, "run_times": ["a search for a fragment's poses with the learned potential PET-MAD (139 atoms): 2,082 s on 16 vCPUs (Intel Xeon).", "relaxations with a learned potential, and not DFT (139 atoms): 37 s on one shared H100.", "rev-vdW-DF2 relaxation of a slab, 5 runs (120 to 139 atoms): 55 to 843 s each on 16 vCPUs (AMD EPYC, Intel Xeon).", "rev-vdW-DF2 single point on a slab, with a search for lower electronic states, 3 runs (120 to 139 atoms): 70 to 412 s each on 16 vCPUs (AMD EPYC, Intel Xeon).", "r²SCAN+rVV10 single point on a slab, with a search for lower electronic states, 2 runs (120 to 139 atoms): 239 to 440 s each on 16 vCPUs (AMD EPYC, Intel Xeon).", "optB88-vdW single point on a slab, with a search for lower electronic states, 2 runs (120 to 139 atoms): 33 to 58 s each on 16 vCPUs (AMD EPYC).", "RPBE single point on a slab, with a search for lower electronic states, 2 runs (120 to 139 atoms): 47 to 49 s each on 16 vCPUs (AMD EPYC, Intel Xeon).", "rev-vdW-DF2 force constants of an adsorbate by finite differences in the DFT code, 4 runs (139 atoms): 709 to 1,802 s each on 16 vCPUs (AMD EPYC, Intel Xeon)."]}